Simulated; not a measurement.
{"formula": "Sr2PmPaS6", "space_group": "P2_1/c", "property": "band gap", "method": {"name": "HSE06, without phonons or spin–orbit coupling, but for the values that name the coupling", "program": "our DFT code", "known_error": "In our three tests on gaps that end in an empty f level, HSE06 without spin–orbit coupling lay 0 to 1.1 eV above the measured optical gap."}, "notes": ["Real 4f levels can lie within the gap, and absorb light below it.", "Coordinates of k are in the reciprocal axes of the conventional cell.", "The remaining notes are on the crystal's structure and ground state.", "Few compounds of Pa have been made, so a missing competing phase is likelier than usual.", "Pm is calculated as trivalent, with its 4f electrons held in the core, so their moment and levels are left out. Its PAW file is pslibrary's, regenerated with an added f projector that was set by agreement with VASP.", "The ground state's values with spin–orbit coupling are our DFT code's without it, plus the changes that VASP finds in r²SCAN, since our DFT code can't add it with our PAW files that hold 4f electrons in the core."], "caution": "The crystal's structure or ground state is in some doubt; see the notes after the results.", "values": {"band_gap_eV": 3.19, "gap_type": "direct", "valence_top_at": "zone-boundary point k = (0.5, 0, 0)", "conduction_bottom_at": "zone-boundary point k = (0.5, 0, 0)", "least_direct_gap_eV": 3.19, "band_gap_with_spin_orbit_eV": 2.95, "least_direct_gap_with_spin_orbit_eV": 2.95}, "structure": {"cell": {"a": 6.949, "b": 7.501, "c": 12.309, "beta": 124.23}, "sites": [["Sr", "4e", 0.2208, 0.0831, 0.7494], ["Pm", "2a", 0, 0, 0], ["Pa", "2d", 0.5, 0, 0.5], ["S", "4e", 0.1309, 0.1851, 0.4376], ["S", "4e", 0.2566, 0.7002, 0.4336], ["S", "4e", 0.3817, 0.0434, 0.2574]], "relaxed_in": "r²SCAN+rVV10", "starting_structure": "a calculated one from the Alexandria database"}, "ground_state": {"method": "r²SCAN+rVV10", "program": "our DFT code", "energy_above_hull_meV_per_atom": 0, "band_gap_eV": 2.26, "band_gap_with_spin_orbit_eV": 2.02, "magnetic_order_without_4f_moments": "none"}, "notes_on_the_results": {"notes": ["The gap with spin–orbit coupling is HSE06's, less the 0.24 eV that the coupling takes from the gap in VASP's r²SCAN on this structure. That is only an estimate, and may be too wide, since VASP's band edges weren't searched for. The least direct gap with it is estimated in the same way. The coupling can't be added in our DFT code, since our PAW files with 4f electrons in the core are only scalar-relativistic.", "The remaining notes are on the crystal's structure and ground state.", "The ground state's band edges weren't searched for again with spin–orbit coupling, so its gap with that may be too wide."]}, "run_times": {"this_property": ["Our DFT code, HSE06 single point with band energies (20 atoms, 24 k-points, bands at 5 k-points): 2.9 min on 32 vCPUs (Intel Xeon)."]}}